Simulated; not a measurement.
{"formula": "TiIn", "space_group": "Pmma", "property": "Bader charges", "method": {"name": "r²SCAN, with Bader's analysis of the density", "program": "our DFT code", "known_error": "In our tests on over 100 crystals, our DFT code's and VASP's mean charges of an element differed by 0.01 e in the median, and by about 0.3 e at most, in perchlorates, where our DFT code's match a calculation with all the electrons."}, "notes": ["A Bader charge is not an oxidation state: in a salt it's usually smaller, and in an alloy it also counts how the atoms share the space.", "Our own script averages the atoms' charges, and gives any maximum of the density on a bond between two like atoms of a non-metal or metalloid to those atoms.", "Electrons between the atoms, as in an electride, count as an atom's unless the density has a maximum there.", "The remaining notes are on the crystal's structure and ground state.", "r²SCAN can give a metal moments that are too large, or that the real one lacks, and can choose the wrong order."], "caution": "The crystal's structure or ground state is in some doubt; see the notes after the results.", "structure": {"cell": {"a": 4.858, "b": 3.033, "c": 5.286}, "sites": [["Ti", "2e", 0.25, 0, 0.1449], ["In", "2f", 0.25, 0.5, 0.6656]], "relaxed_in": "r²SCAN", "starting_structure": "a guess, made by putting other elements into a known structure and scaling its cell"}, "values": {"mean_charges_e": {"Ti": 0.79, "In": -0.79}, "mean_basin_volumes_Å3": {"Ti": 14.3, "In": 24.6}}, "ground_state": {"method": "r²SCAN", "program": "our DFT code", "energy_above_hull_meV_per_atom": 42, "magnetic_order": "antiferromagnetic"}, "notes_on_the_results": {"notes": ["The remaining notes are on the crystal's structure and ground state.", "The crystal's relaxation began in space group Cmcm with 4 atoms in the primitive cell, and didn't keep that symmetry.", "The crystal lies 42 meV per atom above another structure of this formula, one from the Materials Project in space group P4/mmm.", "Against the structure on which the magnetic orders were first compared, the lowest one's relaxation strains the crystal by up to 16.1% and shifts atoms by up to 0.54 Å."]}, "run_times": {"this_property": ["Our DFT code, r²SCAN single point with Bader charges (8 atoms, 560 k-points, spin-polarised): 39 s on 16 vCPUs (AMD EPYC)."]}}